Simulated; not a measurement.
{"formula": "MoFeP2", "space_group": "P6_3/mmc", "property": "altermagnetism and spin splitting", "method": {"name": "r²SCAN", "program": "dft", "known_error": "Its classing of a given order agreed with a second analysis for all 137 antiferromagnets in our tests, and r²SCAN overstated the largest splitting by 40% in the one metal that we set against photoemission (Yang et al., arXiv:2405.12575)."}, "notes": ["The remaining notes are on the crystal's structure and ground state.", "r²SCAN puts the magnetic metals Cr, Fe and Co too low in energy beside many of their compounds, so one that has been made can seem unstable, most of all where that element is among its competing phases.", "r²SCAN can give a metal moments that are too large, or that the real one lacks, and can choose the wrong order."], "structure": {"cell": {"a": 3.24, "c": 11.803}, "sites": [["Mo", "2b", 0, 0, 0.25], ["Fe", "2a", 0, 0, 0], ["P", "4f", "1/3", "2/3", 0.1164]], "relaxed_in": "r²SCAN", "starting_structure": "a calculated one from the Alexandria database"}, "values": {"is_altermagnet": true, "largest_spin_moment_within_a_sphere_μB": 1.81, "wave_type": "g", "mean_splitting_in_the_top_1_eV_of_filled_states_eV": 0.028, "mean_splitting_in_the_bottom_1_eV_of_empty_states_eV": 0.04, "largest_splitting_in_those_filled_states_eV": 0.203, "largest_spin_polarisation_of_a_current_percent": 0, "is_clearly_below_other_sorts_of_order": null, "best_other_order_less_best_altermagnet_meV_per_magnetic_atom": 4.5}, "ground_state": {"method": "r²SCAN", "program": "dft", "energy_above_hull_meV_per_atom": 43, "magnetic_order": "antiferromagnetic"}, "notes_on_the_results": {"notes": ["In the calculated order, spins are parallel out to 5.61 Å, and opposed in all of the Fe–Fe pairs at 5.90 Å and in none at 6.48 Å. The real crystal's pattern can be another.", "It is an altermagnet, of g-wave type. No translation or inversion takes one spin's atoms to the other's, but a sixfold screw rotation does. So the two spins' bands are split, with a sign that changes across four surfaces through Γ. Of the orders that were searched, the best that isn't an altermagnet lies 4.5 meV per Fe higher. That compares the best order of each sort on the structure and k-points of the search's rougher runs, and so leaves out what each gains by relaxing. The two oppose about the same shares of the near pairs of spins, so a list of orders by those shares may show them as one. An order that alternates from cell to cell is no altermagnet. For each of the 3 distinct ways to double the cell, the one that is most like this order was also run, with no atom moved from this order's own relaxed structure. The lowest of those, which alternates across the (001) planes, lies 4.9 meV per Fe higher. The energy that is given for the best other order counts the lowest of the doubled cells too.", "The splittings leave out spin–orbit coupling, and are between each band and the same band of the other spin at its k-point. A mean splitting is over a mesh of 1,009 k-points that is skewed to keep off the planes where symmetry allows no splitting. The largest splitting found in the top 1 eV of the filled states is 0.20 eV, between −0.04 and +0.16 eV from the Fermi level, at a point near k = (0.3, 0.15, 0.33). Bands are paired in order of energy, which understates a splitting where they cross. By its symmetry, a current is unpolarised in every direction. Here k is in the reciprocal axes of the conventional cell."]}, "run_times": {"this_property": ["r²SCAN single point with band energies (8 atoms, 1,125 k-points, bands at 504 k-points, spin-polarised): 18 s on 16 vCPUs (AMD EPYC).", "r²SCAN single point, 2 runs (spin-polarised): 13 s (8 atoms, 576 k-points) and 33 s (16 atoms, 288 k-points) on 4 vCPUs (AMD EPYC).", "r²SCAN single point, 2 runs (16 atoms, 288 k-points, spin-polarised): 19 to 20 s each on 16 vCPUs (AMD EPYC).", "Together these used 18 vCPU-minutes."]}}